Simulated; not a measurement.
{"formula": "NpO(PO4)", "space_group": "Pnma", "property": "altermagnetism and spin splitting", "method": {"name": "r²SCAN+U (U = 1 eV on Np)", "program": "dft", "known_error": "Its classing of a given order agreed with a second analysis for all 137 antiferromagnets in our tests, so it is as sure as the calculated order and structure."}, "notes": ["The values leave out spin–orbit coupling.", "The remaining notes are on the crystal's structure and ground state.", "The moments on neptunium are the spins alone, without the orbital moment, which opposes the spin and is usually as large or larger. The real moments on neptunium, and their order, may be quite different, or they may vanish.", "With spin–orbit coupling a gap in r²SCAN+U is usually too narrow, so it needn't be nearer the real one than the gap without.", "r²SCAN+U can choose the wrong magnetic order, or give one to a crystal that really has none."], "caution": "The crystal's structure or ground state is in some doubt; see the notes after the results.", "structure": {"cell": {"a": 7.943, "b": 6.893, "c": 7.575}, "sites": [["Np", "4c", 0.1227, 0.25, 0.2557], ["P", "4c", 0.3804, 0.25, 0.6397], ["O", "4c", 0.037, 0.25, 0.9819], ["O", "4c", 0.2192, 0.25, 0.5263], ["O", "4c", 0.3699, 0.25, 0.1844], ["O", "8d", 0.1156, 0.5687, 0.2563]], "relaxed_in": "r²SCAN+U (U = 1 eV on Np)", "starting_structure": "a calculated one from the Alexandria database"}, "values": {"is_altermagnet": false, "largest_spin_moment_within_a_sphere_μB": 1.82, "best_other_order_less_best_altermagnet_meV_per_magnetic_atom": -0.6}, "ground_state": {"method": "r²SCAN+U", "program": "dft", "energy_above_hull_meV_per_atom": 48, "magnetic_order": "antiferromagnetic"}, "notes_on_the_results": {"notes": ["In the calculated order, spins are opposed in all of the Np–Np pairs at 3.97 Å and in all at 5.42 Å. The real crystal's pattern can be another.", "It isn't an altermagnet, since an inversion takes one spin's atoms to the other's, which makes the two spins' bands the same at every k-point. Of the orders that were searched, the best altermagnet lies 0.6 meV per Np higher. That compares the best order of each sort on the structure and k-points of the search's rougher runs, and so leaves out what each gains by relaxing.", "The remaining notes are on the crystal's structure and ground state.", "The crystal lies 48 meV per atom above another structure of this formula, one built by analogy with a form of UPO₅, in space group P-1."]}}